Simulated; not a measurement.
{"formula": "MgV2O6", "space_group": "C2/m", "property": "point defect", "of": {"defect": "interstitial V"}, "method": {"name": "HSE06 supercell at one k-point, with the atoms held where r²SCAN left them after a search in PBEsol, and corrected for its size", "program": "VASP 6.6.1, with our DFT code for the band gap and the permittivities, and pydefect 0.10.1 for the correction", "known_error": "This sort of defect wasn't checked systematically, but donors' levels deeper than 0.1 eV were 0.3 eV from measured ones on average, and anion vacancies' 0.5 eV."}, "notes": ["Charges from +5 to −1 were calculated, in a supercell of 72 atoms whose images lie 9.7 Å apart. There, at one mean-value k-point, away from Γ, VASP relaxed 26 defect structures with PBEsol, and then, with r²SCAN, the best at each charge that the defect held. A relaxation stops, often at its first step in the second functional, once it is predicted to gain under 4 meV more in the first or 8 meV in the second, and that gain is counted. One that runs out of steps may have up to 50 meV left. The size correction (after Kumagai and Oba) uses a static permittivity of 8.1 to 19.4 by axis.", "Only its likeliest places were calculated, so a lower one may have been missed. Only the nearest neighbours are listed, so longer bonds may be left out.", "In such a compound of V, HSE06's gap may be too wide as well as too narrow, and the levels' depths err with it.", "The remaining notes are on the crystal's structure and ground state.", "A real form can lie above another if it is made at high pressure or temperature. DFT can also misrank two forms, as r²SCAN puts rutile above anatase, and hcp Co above bcc.", "In our tests on thirteen oxides of pentavalent V, the gap in r²SCAN was from 13% narrower than the measured one to 30% wider, and more often wider."], "caution": "Some of these results are doubtful; see the notes after them.", "structure": {"cell": {"a": 9.327, "b": 3.439, "c": 6.784, "beta": 111.58}, "sites": [["Mg", "2a", 0, 0, 0], ["V", "4i", 0.1952, 0, 0.6596], ["O", "4i", 0.0416, 0, 0.7267], ["O", "4i", 0.3085, 0, 0.4364], ["O", "4i", 0.3488, 0, 0.8853]], "relaxed_in": "r²SCAN", "starting_structure": "a measured one from the Crystallography Open Database"}, "values": {"host_band_gap_eV": 4.16, "stable_charges": null, "transition_levels": [{"charges": "+5/+2", "above_valence_band_eV": null, "below_conduction_band_eV": null}, {"charges": "+2/0", "above_valence_band_eV": null, "below_conduction_band_eV": null}]}, "ground_state": {"method": "r²SCAN", "program": "our DFT code", "energy_above_hull_meV_per_atom": 13, "magnetic_order": "none"}, "notes_on_the_results": {"notes": ["VASP then ran HSE06 on seven of the defect's structures and on the perfect cell, with the atoms held. Those are the states that were stable in r²SCAN or might become so, and the hybrid hasn't tested any other charge. The valence-band top is the perfect cell's highest level, moved by r²SCAN's step from its k-point to the true top, and the gap of 4.2 eV is HSE06's by our DFT code.", "The study in r²SCAN has these doubts. The closed shell at a charge of +3 came out unstable beside a stable open one, from whose structure it wasn't started. So a lower form or spin of it may have been missed, and its energy and levels aren't settled. The closed shell at a charge of +1 came out unstable beside a stable open one, from whose structure it wasn't started. So a lower form or spin of it may have been missed, and its energy and levels aren't settled. At a charge of +4 the search missed a lower structure, that of the next charge, so its energy and levels aren't settled. That charge may be the lowest in mid-gap, so the energy there isn't settled. The hybrid ran only on its structures, so a level beside a charge of +4, +3 and +1 isn't settled here either.", "As the Fermi level rises through the gap, the defect's charge seems to go from +5 to +2, then 0. (+5/+2) isn't settled, and came out 1.55 eV above the valence-band top and 2.60 eV below the conduction-band bottom. It takes more than one electron at once (negative U), and there the charge +4 lies 0.02 eV higher and +3 lies 1.12 eV higher. (+2/0) isn't settled: at a charge of +1, a further electron may well be held like the one before it, but this method can't show by how much. Whatever that state's energy, the charges +2 and 0 cross 2.74 eV above the valence-band top and 1.41 eV below the conduction-band bottom. The charge of 0 may not be stable at all, since the state at a charge of +1 may lie lower. No negative state was found to be stable in the gap.", "Counting from the valence-band top, the study from r²SCAN's energies, in the same gap, has (+5/+4) at 1.62 eV; (+4/+2) at 1.90 eV; (+2/0) at 3.06 eV. Not all of that study's levels are settled.", "At a charge of +2, with three unpaired electrons and 78% of the atoms' spin on three V, it has 6 O at 1.80 to 2.12 Å. At a charge of +5, it has 4 O at 1.67 to 2.02 Å, and 2 V atoms have moved 0.7 to 0.9 Å away from it. At a charge of 0, with one unpaired electron and 88% of the atoms' spin on five V, it has 6 O at 1.89 to 2.19 Å.", "At a charge of 0, HSE06 leaves a force of 2.2 eV/Å, net of any in the perfect cell, on an atom, so that state might gain up to some tenths of an eV by relaxing.", "Where V has a partly filled d or f shell, its levels are less sure, since its structures and spins are r²SCAN's, and a hybrid too can misplace such a shell. At a charge of +5 the correction for the cell's size is 3.6 eV. It takes the charge as a point, and hasn't been tested here at so high a charge, so what rests on that state is less sure than usual.", "These further numbers aren't settled. By HSE06's own states, at +5, +4, +3, +2, +1 and 0, (+2/+1) lies 0.54 eV inside the conduction band.", "The remaining notes are on the crystal's structure and ground state.", "The crystal lies 13 meV per atom above another structure of this formula, one built by analogy with a form of NiV₂O₆, in space group C2/c."]}, "run_times": {"this_property": ["Our DFT code, r²SCAN single point (9 atoms, 108 k-points): 7 s on 4 vCPUs (AMD EPYC).", "Our DFT code, HSE06 single point with band energies (9 atoms, 108 k-points, bands at 6 k-points): 45 s on 16 vCPUs (AMD EPYC).", "Our DFT code, r²SCAN single point with band energies (9 atoms, 240 k-points, bands at 4 k-points): 8 s on 4 vCPUs (AMD EPYC).", "Our DFT code, r²SCAN DFPT Γ-point phonons, permittivity and Born charges with their ground state (9 atoms, 108 k-points, 108-point k-mesh for the density and further k-points of its own for the field's response): 13 s on 16 vCPUs (AMD EPYC).", "pydefect, finite-size charge corrections, 43 runs: 2 to 4 s each on 4 vCPUs, summing to 1.7 min.", "Its runs, timed or not, include those on the perfect crystal, and the semilocal search for the defect's structures."]}}